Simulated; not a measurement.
{"formula": "Ca3Pt2Sn7", "space_group": "Cmmm", "property": "Bader charges", "method": {"name": "r²SCAN, with Bader's analysis of the density", "program": "our DFT code", "known_error": "In our tests on over 100 crystals, our DFT code's and VASP's mean charges of an element differed by 0.01 e in the median, and by about 0.3 e at most, in perchlorates, where our DFT code's match a calculation with all the electrons."}, "notes": ["Sites are numbered by element in the order of the structure's list, and are given only where an element's atoms differ by 0.05 e or more.", "A Bader charge is not an oxidation state: in a salt it's usually smaller, and in an alloy it also counts how the atoms share the space.", "Our own script averages the atoms' charges, and gives any maximum of the density on a bond between two like atoms of a non-metal or metalloid to those atoms.", "Electrons between the atoms, as in an electride, count as an atom's unless the density has a maximum there.", "The values leave out spin–orbit coupling.", "The remaining notes are on the crystal's structure and ground state.", "r²SCAN puts grey tin, the reference for Sn, about 0.1 eV per atom too far below white tin, the metal (against the real difference in Mehl et al., arXiv:2010.07168). So a metal's formation energy can be about 0.1 eV too high for each Sn atom, as our fit to measured intermetallics also finds, with a wide scatter. That changes its energy above the hull only where elemental Sn is a competing phase."], "structure": {"cell": {"a": 4.651, "b": 28.514, "c": 4.636}, "sites": [["Ca", "2a", 0, 0, 0], ["Ca", "4j", 0, 0.3209, 0.5], ["Pt", "4i", 0, 0.1314, 0], ["Sn", "2c", 0.5, 0, 0.5], ["Sn", "4i", 0, 0.2217, 0], ["Sn", "4i", 0, 0.4155, 0], ["Sn", "4j", 0, 0.0839, 0.5]], "relaxed_in": "r²SCAN", "starting_structure": "a calculated one from the Alexandria database"}, "values": {"mean_charges_e": {"Ca": 1.41, "Pt": -1.46, "Sn": -0.19}, "charges_of_unlike_sites_e": {"Ca1": 1.34, "Ca2": 1.45, "Sn1": -0.39, "Sn2": -0.48, "Sn3": 0.0, "Sn4": 0.01}, "mean_basin_volumes_Å3": {"Ca": 15.3, "Pt": 28.9, "Sn": 29.1}}, "ground_state": {"method": "r²SCAN", "program": "our DFT code", "energy_above_hull_meV_per_atom": 76, "magnetic_order": "none"}, "run_times": {"this_property": ["Our DFT code, r²SCAN single point with Bader charges (12 atoms, 432 k-points): 17 s on 16 vCPUs (AMD EPYC)."]}}